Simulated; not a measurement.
{"subject": "Segregation of C as an interstitial to the coincidence interface of Al-terminated θ-CuAl2(001) with Ta-terminated WC-type TaN(0001)", "series": ["Guests as interstitials at the coincidence interface of Al-terminated θ-CuAl2(001) with Ta-terminated WC-type TaN(0001), in which the guest changes", "C as an interstitial at the interfaces of CuAl2 (θ phase), in which the other material or the faces that meet changes"], "method": "Plane-wave PAW r²SCAN, at a cutoff of 510 eV, with no spin–orbit coupling, zero-point energy or entropy. The periodic cell has 198 sites and one guest for every 1.08 nm² of the interface, 8.5 Å from its images. Its size is fixed, and its second interface, whose atoms are held, is 13.0 Å away across the CuAl2. The learned potential PET-MAD proposed forms at the interface from 66 starts. r²SCAN relaxed 8 of those forms, mostly the likeliest to be lowest. The perfect crystal, in a cell of 96 sites, was searched likewise. The potential also started the guest on the host's sites, with that atom pushed into a hole or onto the face, and in further holes. Forms that DFT found lower from those are included. Throughout, the perfect crystal included, the guest is an added atom. It may prefer another sort of site, which isn't compared here. A guest beside a vacancy wasn't tried, and a large one may lie lower there. Nor was it tried on the sites of the TaN or inside that, where it may lie lower. Relaxations ran to 0.015 eV/Å, looser than the program's default, on 4 k-points with a Gaussian smearing of 0.25 eV. Each energy is a single point on 22 k-points, at a smearing of 0.15 eV, with a search for lower electronic states, extrapolated to no smearing. In those the program solves a few k-points and interpolates to the rest, which isn't its default, and the search's trials take a coarser mesh. The other cells' meshes are about as dense. The other methods are such single points on r²SCAN's lowest structures, scaled to their own volume of CuAl2: PBEsol (480 eV, lengths × 1.0011) and RPBE (480 eV, lengths × 1.0199). Neighbours are an element's atoms up to 1.25 times as far as its nearest. A Bader charge is left out where the program warned that the basins are ill-defined. A segregation energy is a form's energy less that of the guest's lowest form in the perfect crystal, so a negative one means that the interface binds it. Whether the guest would dissolve or precipitate isn't tested.", "known_errors": "In our tests on 6 cases at interfaces, twice the area moved the lowest segregation energy by 0.04 eV on average (8% of the mean size, and at most 0.11 eV), and the change in the work of separation by 0.07 eV on average (8% of the mean size, and at most 0.18 eV). Harder searches on other potentials found a form over 0.05 eV lower, in the bulk or at the interface, in none of 20 random cases, and on the faces in 4 of 20. None of those tests had a compound wire or SiO2. An added guest in a conducting compound has many forms. ", "lab_check": "Too few measurements could be compared to pass or fail our segregation energies at interfaces. Against the only one, a loosely measured enthalpy at Al's interface with Al₂O₃, r²SCAN bound the guest too weakly, by 57% of the measured size.", "clean_interface": {"method": "r²SCAN", "surface_cells_of_wire_and_partner": [3, 15], "angle_between_their_shortest_lattice_vectors_deg": 15.0, "wire_strain_percent": 0, "partner_principal_strains_percent": [0.1, -3.7], "wire_thickness_A": 13.0, "partner_thickness_A": 11.0, "wire_atoms_in_a_full_layer": 18, "wire_atoms_added_at_the_interface": 3, "wires_outer_layers": [{"atoms": 15, "spacing_from_the_partners_first_layer_A": 2.29}], "pairs_across_the_interface": {"Al-N": {"shortest_A": 3.65}, "Al-Ta": {"shortest_A": 2.73, "within_3.49_A": {"pairs_per_nm2": 41.7, "mean_A": 2.83}}, "Cu-Ta": {"shortest_A": 4.0}}, "work_of_separation_J_m2": 4.26, "parted_face": "The faces keep the interface's own arrangement or number of atoms, so they aren't both perfect.", "work_of_adhesion_against_a_perfect_face_J_m2": 3.75, "work_of_parting_one_layer_within_the_wire_J_m2": 2.36, "found_by": "learned potentials' searches over translations and the number of the wire's formula units, with the lowest forms relaxed in r²SCAN. The orientation and termination were chosen, and the interface was kept sharp.", "antisites": "Unlike atoms of the wire have changed places beside the clean interface, so some may lie on the other element's sites. Sites here are named by their atoms in the clean cell. So a guest or vacancy in such an atom's place is really on the other sublattice, and its binding includes that antisite's removal, while the other element in its place restores the crystal's order."}, "in_the_perfect_crystal": [{"form": "interstitial", "r²SCAN": {"nearest_site_of_the_clean_cell_A": 1.79, "guest_to_neighbours_A": {"Al": [1.95, 1.95, 1.96, 1.96]}, "guest_Voronoi_volume_A3": 10.8, "largest_move_of_the_host_A": 0.16, "guest_Bader_charge_e": -2.75}}], "at_the_interface": [{"form": "interstitial, 2.2 Å from the plane", "such_places_per_nm2": 0.93, "r²SCAN": {"nearest_site_of_the_clean_cell_A": 1.91, "guest_to_neighbours_A": {"Al": [1.99, 2.02, 2.04, 2.05, 2.11]}, "guest_Voronoi_volume_A3": 10.7, "largest_move_of_the_host_A": 0.83, "guest_Bader_charge_e": -3.13, "segregation_energy_eV": -0.51}}, {"form": "interstitial, 2.1 Å from the plane", "such_places_per_nm2": 0.93, "r²SCAN": {"nearest_site_of_the_clean_cell_A": 1.8, "guest_to_neighbours_A": {"Al": [1.98, 2.0, 2.01, 2.02], "Cu": [2.07]}, "guest_Voronoi_volume_A3": 10.4, "largest_move_of_the_host_A": 0.63, "guest_Bader_charge_e": -2.8, "segregation_energy_eV": -0.43}}, {"form": "interstitial, 0.4 Å from the plane", "such_places_per_nm2": 0.93, "r²SCAN": {"nearest_site_of_the_clean_cell_A": 1.83, "guest_to_neighbours_A": {"Al": [1.99, 2.0, 2.02], "Ta": [2.2, 2.22, 2.27]}, "guest_Voronoi_volume_A3": 9.5, "largest_move_of_the_host_A": 0.21, "guest_Bader_charge_e": -2.99, "segregation_energy_eV": -0.34}}, {"form": "interstitial, 0.3 Å from the plane", "such_places_per_nm2": 0.93, "r²SCAN": {"nearest_site_of_the_clean_cell_A": 1.77, "guest_to_neighbours_A": {"Al": [1.96, 1.98, 2.03], "Ta": [2.18, 2.24, 2.28]}, "guest_Voronoi_volume_A3": 9.5, "largest_move_of_the_host_A": 0.23, "segregation_energy_eV": -0.33}}, {"form": "interstitial, 1.9 Å from the plane", "such_places_per_nm2": 0.93, "r²SCAN": {"nearest_site_of_the_clean_cell_A": 1.73, "guest_to_neighbours_A": {"Al": [1.95, 1.98, 1.98, 2.07], "Cu": [2.01]}, "guest_Voronoi_volume_A3": 10.2, "largest_move_of_the_host_A": 0.62, "guest_Bader_charge_e": -2.78, "segregation_energy_eV": -0.32}}, {"form": "interstitial, 0.4 Å from the plane", "such_places_per_nm2": 0.93, "r²SCAN": {"nearest_site_of_the_clean_cell_A": 1.81, "guest_to_neighbours_A": {"Al": [1.95, 1.96, 2.0], "Ta": [2.21, 2.23, 2.28]}, "guest_Voronoi_volume_A3": 9.4, "largest_move_of_the_host_A": 0.16, "guest_Bader_charge_e": -3.04, "segregation_energy_eV": -0.3}}], "lowest_form": {"segregation_energy_eV": {"r²SCAN": -0.51, "PBEsol": -0.5, "RPBE": -0.43}, "agreement": "The methods agree on the sign. In r²SCAN, PBEsol and RPBE the interface binds the guest. They span 0.08 eV, or 16% of the largest."}, "cohesion": {"method": "The cell is parted between its two materials by 13 Å of vacuum, with a dipole correction, and relaxed. The change in the work of separation is the guest's energy on the faces less that in its lowest form at the interface (Rice and Wang's measure), so a positive one strengthens it and a negative one embrittles it. This is ideal brittle parting, with no plasticity, and it matters only as far as the guest gathers there. r²SCAN relaxed 14 of the potential's forms on the faces. The two materials stay joined at the cell's second interface.", "lab_check": "This sort missed its lab check, of the sign of a guest's effect on adhesion. With the guest in the lowest form that counted on either face, r²SCAN (in some cases r²SCAN+rVV10) had the right sign in 12 of 13 cases where it lowers a measured adhesion, and in 6 of 11 where it raises one (3 of 11 before we found values on oxides' faces unsound, and stopped counting them). With the guest kept on the wire's face those were 9 of 13 and 9 of 11. Most of the measurements are loose, and a bare face can be far more reactive than a real one.", "doubts": ["Some of these results are doubtful; see the notes after them."], "with_the_guest_on_the_face_of_the_wire": {"form": "added, in the outermost plane of the face of CuAl2", "r²SCAN": {"guest_to_neighbours_A": {"Al": [1.95, 1.96, 1.98, 2.01]}, "largest_move_of_the_host_A": 1.24, "guest_Bader_charge_e": -2.99, "change_in_work_function_eV": 0.07, "segregation_energy_eV": -0.82}}, "with_the_guest_on_the_face_of_the_other_material": {"form": "added, 1.3 Å beyond the outermost plane of the face of TaN", "r²SCAN": {"guest_to_neighbours_A": {"Ta": [2.05, 2.06, 2.06], "N": [2.74]}, "largest_move_of_the_host_A": 0.14, "guest_Bader_charge_e": -1.45, "change_in_work_function_eV": 0.04, "segregation_energy_eV": -1.39}, "change_in_work_of_separation_eV_per_guest": {"r²SCAN": -0.89, "PBEsol": -0.83, "RPBE": -1.03}}, "notes_on_the_results": {"doubts": ["A form that counts on the faces moves three or more of the host's atoms by over 0.6 Å in this narrow cell, so its energy may depend on the coverage. ", "In r²SCAN, on the faces, the cell without the guest is magnetic, which may be an artefact.", "The clean CuAl2 parts more easily within itself, so this isn't where the joint would break, and its own atoms may also gain by staying on the other face.", "So its faces are metastable, and the value of a guest that disturbs them is unsure by up to about 1.5 eV."]}}, "structure": {"about": "The lowest form at the interface, relaxed in r²SCAN, in Å, from the guest outwards. The interface is normal to z.", "cell": [[6.001, 6.001, 0.0], [-12.001, 6.001, 0.0], [-0.927, -0.064, 23.993]], "atoms": "C 0.00 0.00 0.00; Al -1.67 -0.37 1.02; Al 0.46 1.68 1.01; Al 1.38 -1.19 0.91; Al 0.21 1.04 -1.76; Al -0.64 -1.50 -1.35; Al 2.17 -1.18 -1.99; Cu 1.01 -3.11 -0.71; Ta 0.10 0.00 3.36; Cu 0.96 3.21 -0.80; Al -0.71 -3.21 1.05; Cu -1.85 0.01 -2.94; Al -2.38 2.42 1.05; Al 3.30 0.91 1.13; Cu -3.08 -1.41 -1.34; Al -3.31 1.42 -1.41; Al 3.07 1.98 -1.69; Al -1.35 3.49 -1.80; Cu 4.08 -0.21 -0.80; Al 0.13 -0.97 -4.19; Ta -1.89 -2.00 3.31; Al -3.52 -2.37 1.02; Ta -2.69 0.80 3.34; Ta -0.72 2.79 3.31; Ta 2.10 2.00 3.33; Ta 0.91 -2.78 3.34; Al -4.32 0.41 1.02; Cu 1.00 -3.06 -3.11; Ta 2.91 -0.79 3.32; Al -0.29 4.36 1.02; Cu 1.16 3.10 -3.08; Al 4.17 -1.97 1.00; Al -0.95 2.03 -4.15; Al 2.19 -4.07 1.07; Al 2.09 1.02 -4.27; N -1.50 -0.39 4.80; N 0.50 1.61 4.80; N 1.30 -1.18 4.80; Cu 4.09 0.10 -3.15; Al 2.97 -4.16 -1.69; Al -2.77 -2.05 -4.18; Cu 4.48 -2.28 -2.42; Al -5.35 -0.52 -1.80; Al -3.93 0.96 -4.06; Cu -1.95 -0.06 -5.40; Al 3.12 -2.05 -4.42; N -0.70 -3.18 4.80; N -2.31 2.41 4.81; Ta -4.70 -1.20 3.32; N 3.30 0.82 4.80; Ta -3.50 3.60 3.34; Ta 4.93 1.20 3.34; Al -5.10 3.15 1.10; Ta 3.71 -3.58 3.32; Al 6.05 0.08 1.04; Al -3.25 5.16 1.04; Ta 0.11 0.01 6.25; Cu -4.82 3.04 -2.82; Cu 1.18 3.05 -5.47; Cu 1.08 -3.09 -5.50; N -3.50 -2.38 4.80; Cu 6.16 -1.54 -0.84; Al -2.84 3.97 -4.20; Al 0.12 0.95 -6.39; N -4.30 0.41 4.81; Al 6.14 0.89 -1.88; N -0.30 4.41 4.80; Al -3.71 5.07 -1.81; N 2.11 -3.98 4.79; N 4.10 -1.98 4.80; Ta -5.49 1.59 3.36; Al -6.29 1.93 -1.25; Ta 5.71 -1.59 3.35; Ta -1.90 -1.99 6.24; Al 1.95 -0.86 -6.50; Ta -2.69 0.81 6.25; Ta -0.70 2.81 6.25; Ta 0.91 -2.79 6.23; Ta 2.10 2.01 6.24; Al 2.04 -5.13 -4.17; Ta 2.91 -0.79 6.23; Cu 4.16 0.03 -5.55; Al 5.05 2.01 -4.40; Al -0.88 -2.00 -6.75; Al -2.86 2.02 -6.38; Al -5.78 -0.92 -4.36; Al -7.11 1.27 1.16; Al 6.12 -1.01 -4.12; Al -0.93 3.95 -6.46; Cu -7.60 -0.22 -0.64; Al 5.08 -3.92 -4.24; N -5.10 3.21 4.81; Al 3.09 1.96 -6.79; N -3.10 5.21 4.80; N 6.11 0.02 4.80; Cu -4.87 2.99 -5.30; N -1.49 -0.39 7.71; N 0.51 1.61 7.71; N 1.30 -1.18 7.69; Ta -4.70 -1.20 6.24; Cu -1.73 0.26 -7.78; Ta -3.49 3.61 6.25; Ta 4.91 1.21 6.24; Ta 3.71 -3.59 6.23; Ta -7.50 -0.41 3.35; Al 3.20 -3.98 -6.52; Cu -7.72 0.01 -3.00; Al -3.69 -1.24 -7.31; Cu 0.81 2.77 -7.82; N -0.70 -3.18 7.69; N -2.29 2.41 7.71; Ta 7.72 0.41 3.31; N 3.30 0.82 7.69; Cu 1.42 -2.79 -7.84; Ta -5.49 1.61 6.25; Al 5.15 -2.05 -6.54; Ta 5.71 -1.59 6.24; Al -5.63 0.81 -6.49; N -7.10 1.21 4.80; Cu 3.86 -0.37 -7.87; N -3.50 -2.39 7.70; N -4.29 0.41 7.70; N -0.29 4.41 7.70; N 2.11 -3.99 7.68; N 4.10 -1.99 7.68; Ta 0.11 0.01 9.17; Al 0.01 -1.06 -9.36; Al 5.96 1.11 -7.26; Cu -7.90 0.00 -5.37; Al -2.59 3.66 -8.44; Ta -1.89 -1.99 9.17; Cu -4.93 2.82 -7.70; Ta -2.69 0.81 9.16; Ta 0.91 -2.79 9.14; Ta -0.69 2.81 9.16; Ta 2.11 2.01 9.17; Ta 2.91 -0.79 9.14; Al 2.12 1.06 -9.37; Al -0.62 1.67 -9.56; Ta -7.49 -0.39 6.24; N -5.09 3.21 7.70; N -3.09 5.21 7.69; N 6.11 0.01 7.68; Ta 7.71 0.41 6.23; Al 2.53 -1.48 -9.60; Al -1.72 -3.21 -9.36; Cu -2.34 -0.89 -9.74; Al -3.36 1.25 -9.55; Al 7.92 -0.83 -6.53; Ta -4.69 -1.19 9.16; Ta 4.91 1.21 9.13; Ta -3.49 3.61 9.17; Ta 3.71 -3.59 9.14; Cu 0.62 -3.68 -9.82; Cu 1.96 3.42 -9.74; Al -0.17 4.44 -9.53; N -7.10 1.21 7.69; N -1.48 -0.40 10.62; N 1.31 -1.18 10.59; N 0.52 1.60 10.62; Al 3.10 -4.11 -9.46; Ta -5.49 1.61 9.14; Ta 5.71 -1.59 9.13; Cu -7.69 0.09 -7.74; Cu 4.76 0.46 -9.82; Al 5.17 -2.02 -9.46; N -0.68 -3.19 10.58; N 3.31 0.80 10.58; N -2.29 2.41 10.61; Cu -4.49 3.35 -9.92; N -4.29 0.42 10.58; N -3.50 -2.38 10.63; N -0.29 4.41 10.58; Al -6.19 1.28 -9.57; N 2.12 -3.98 10.56; N 4.11 -1.99 10.56; Cu -2.27 5.57 -9.92; Ta -7.49 -0.39 9.14; Ta 1.04 0.05 -11.84; Ta 7.71 0.41 9.13; Al 7.23 -0.16 -9.56; Ta -0.95 -1.94 -11.89; Ta -1.77 0.84 -11.94; N 6.11 0.01 10.53; N -5.08 3.22 10.60; N -3.10 5.21 10.60; Ta 0.25 2.87 -11.94; Ta 1.86 -2.74 -11.97; Ta 3.04 2.04 -11.89; Ta -3.80 -1.10 -11.93; Ta 3.84 -0.76 -11.97; Ta -2.56 3.65 -11.85; N -7.11 1.23 10.57; Ta -4.59 1.67 -11.98; Ta 4.92 1.19 11.99; Ta 4.62 -3.52 -11.91; Ta 2.59 -5.50 -11.99; Ta -6.57 -0.32 -11.97; Ta 6.60 -1.50 -11.99"}, "run_times": ["relaxations with the learned potential PET-MAD, which propose the guest's sites, 4 runs (96 to 198 atoms): 206 to 616 s each on 16 vCPUs (AMD EPYC, Intel Xeon).", "r²SCAN relaxation, 4 runs (96 to 97 atoms): 94 to 401 s each on 8 vCPUs (AMD EPYC).", "r²SCAN single point, with a search for lower electronic states, in the DFT code, 2 runs (96 to 97 atoms): 359 to 502 s each on 8 vCPUs (AMD EPYC).", "PBEsol stresses of the perfect crystal, for its lattice, in the DFT code (6 atoms): 51 s on 16 vCPUs (AMD EPYC).", "PBEsol single point, with a search for lower electronic states, in the DFT code, 2 runs (96 to 97 atoms): 132 to 186 s each on 8 vCPUs (AMD EPYC, Intel Xeon).", "RPBE stresses of the perfect crystal, for its lattice, in the DFT code (6 atoms): 49 s on 16 vCPUs (AMD EPYC).", "RPBE single point, with a search for lower electronic states, in the DFT code, 2 runs (96 to 97 atoms): 235 to 347 s each on 8 vCPUs (AMD EPYC, Intel Xeon).", "r²SCAN relaxation, 23 runs (198 to 199 atoms): 16 to 49 s each on one H100.", "r²SCAN relaxation, 14 runs (198 to 199 atoms): 365 to 1,432 s each on 16 vCPUs (AMD EPYC, AMD EPYC 9755, Intel Xeon).", "r²SCAN single point, with a search for lower electronic states, in the DFT code, 10 runs (198 to 199 atoms): 61 to 444 s each on one H100.", "r²SCAN single point, with a search for lower electronic states, in the DFT code, in which at least one calculation stopped for want of memory, 5 runs: 197 to 577 s each on 16 vCPUs (AMD EPYC, Intel Xeon).", "r²SCAN single point, with a search for lower electronic states, in the DFT code (199 atoms): 2,447 s on 16 vCPUs (Intel Xeon).", "PBEsol single point, with a search for lower electronic states, in the DFT code, 6 runs (198 to 199 atoms): 36 to 100 s each on one H100.", "RPBE single point, with a search for lower electronic states, in the DFT code, 6 runs (198 to 199 atoms): 32 to 216 s each on one H100."]}